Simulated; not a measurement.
{"formula": "Mg3N2", "space_group": "Ia-3", "property": "vacancy", "of": {"defect": "N vacancy", "site": ["N", "8a", 0, 0, 0], "charge": 0}, "method": {"name": "r²SCAN supercell, relaxed in a fixed cell", "program": "dft", "known_error": "In 25 pure metals the vacancy's energy was 0.3 eV from the measured one on average and up to 1.1 eV off, and five vacancies other than O's in compounds with a gap were 0.2 to 1.1 eV too low; no alloy or metallic compound was checked, and of magnetic compounds only two oxides, whose O vacancies were 0.3 and 0.9 eV too high."}, "notes": ["It is in a supercell of 80 atoms that repeats every 9.9 Å.", "In the compound the chemical potential of N is at most its element's, and wherever it is lower, the vacancy costs less by as much.", "This functional tends to spread electrons that may really be localised, with a distortion and a deep level, and no starting structure was made to localise one.", "Only the neutral defect was calculated, though in a crystal with a gap a charged one may cost less.", "An element's sites are numbered in the order in which the structure lists them.", "The remaining notes are on the crystal's structure and ground state.", "The gap in r²SCAN is typically 20 to 30% too narrow, by our tests."], "caution": "Some of these results are doubtful; see the notes after them.", "structure": {"cell": {"a": 9.932}, "sites": [["Mg", "48e", 0.0978, 0.139, 0.6322], ["N", "8a", 0, 0, 0], ["N", "24d", 0.2808, 0, 0.25]], "relaxed_in": "r²SCAN", "starting_structure": "a calculated one from the Materials Project"}, "values": {"formation_energy_with_its_atom_put_in_its_element_eV": 3.86, "the_same_with_no_atom_moved_eV": 4.29, "element_as": "N₂ molecules", "change_of_net_moment_muB": null}, "ground_state": {"method": "r²SCAN", "program": "dft", "energy_above_hull_meV_per_atom": 0, "magnetic_order": "none"}, "notes_on_the_results": {"notes": ["Of the sites that DFT relaxed, the cheapest is N1.", "Relaxing moves the nearest atoms: 6 Mg by 0.10 Å outwards on average.", "It has no moment in this cell, where both spins share an odd number of electrons equally, though a lone vacancy would have at least one unpaired. The crystal's gap in r²SCAN is 2.22 eV, and the vacancy leaves 2.0 electrons in it, about 0.8 eV above the valence band, and 1.0 electrons in the conduction band or near it. Electrons or holes crowd the band of so small a cell, and an estimate of that, 0.65 eV, has been taken off the energy. Even so, the vacancy's energy can lie 0.5 eV from a lone one's.", "A learned potential (PET-OMat) gave DFT its first guesses, and found no other low minimum by pushing the atoms around this vacancy. Also relaxed: N2, 0.03 eV higher (its largest move is Mg's 0.12 Å and its highest filled level lies about 2.9 eV above the valence band)."]}, "run_times": {"this_property": ["The learned potential PET-OMat, relaxations of a supercell with a vacancy (79 atoms, 2 defect positions): 29 s on 16 vCPUs (Intel Xeon).", "r²SCAN relaxation in a fixed cell, 4 runs (2×2×2 k-mesh, 4 steps): from 51 s to 2.8 min (both of those: 79 atoms) on 16 vCPUs (AMD EPYC), summing to 6.2 min.", "r²SCAN single point, 8 runs (79 atoms): from 8 s (2×2×2 k-mesh) to 87 s (2×2×2 k-mesh, spin-polarised) on 16 vCPUs, summing to 6.3 min.", "r²SCAN single point, 2 runs (40 atoms): 8 s (16 k-points) and 10 s (54 k-points) on 4 vCPUs (AMD EPYC).", "Together these used 3.5 vCPU-hours.", "Its runs, timed or not, include those on the perfect crystal, but not any shared ones behind its element's energy."]}}